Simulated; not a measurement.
{"formula": "Eu2GaO3F", "space_group": "P4/nmm", "property": "magnetic ground state among collinear orders", "method": {"name": "r²SCAN", "program": "dft", "known_error": "On compounds whose moments are Eu's in our tests, it told rightly whether a magnet has a net moment or is an antiferromagnet in 40 of 65, gave a net moment to 25 of the 51 antiferromagnets, and gave moments to all 6 that have no magnetic order. Its competing phases and elements may have used any of our builds. Put on one zero, their energies agreed within 0.13 meV per atom in nine of ten, but about one magnetic run in fifty ended in another state."}, "notes": ["The moments are spins alone, and a site's is that within a sphere whose radius is about 0.4 of its atom's shortest bond.", "A label such as Eu1 counts that element's sites, in the structure's order.", "The polarisation is averaged over about 0.1 eV.", "r²SCAN can make the volume of a compound of divalent Eu 5% too small.", "r²SCAN can choose the wrong magnetic order in a metal."], "caution": "Some of these results are doubtful; see the notes after them.", "values": {"magnetic_order": "ferromagnetic", "kind_of_order_is_decided_in_this_method": false, "net_moment_μB_per_formula_unit": 13.99, "magnetisation_T": 1.71, "site_moments_μB": {"Eu1": 6.7, "Eu2": 6.74, "O1": -0.04}, "spin_polarisation_at_fermi_level_percent": 91, "list_of_orders": [{"order": "parallel spins", "energy_meV_per_magnetic_atom": 0}, {"order": "spins opposed in none of the Eu1–Eu2 pairs at 3.63 Å, none of the Eu1–Eu1 pairs at 3.80 Å, all of the Eu2–Eu2 pairs at 4.17 Å and none of the Eu1–Eu2 pairs at 5.26 Å", "energy_meV_per_magnetic_atom": 0.1}, {"order": "spins opposed in half of the Eu1–Eu2 pairs at 3.63 Å, none of the Eu1–Eu1 pairs at 3.80 Å, all of the Eu2–Eu2 pairs at 4.17 Å and half of the Eu1–Eu2 pairs at 5.26 Å", "energy_meV_per_magnetic_atom": 1.8}]}, "structure": {"origin_choice": 2, "cell": {"a": 3.812, "c": 13.111}, "sites": [["Eu", "2c", 0.25, 0.25, 0.1019], ["Eu", "2c", 0.25, 0.25, 0.3786], ["Ga", "2c", 0.25, 0.25, 0.7729], ["O", "2c", 0.25, 0.25, 0.9172], ["O", "4f", 0.75, 0.25, 0.2544], ["F", "2c", 0.25, 0.25, 0.5691]], "relaxed_in": "r²SCAN", "starting_structure": "a calculated one from the Open Quantum Materials Database"}, "ground_state": {"method": "r²SCAN", "program": "dft", "energy_above_hull_meV_per_atom": 92}, "notes_on_the_results": {"notes": ["By their coarse meshes of k-points, the list's energies can be several meV off.", "Going by its formulas, the lowest mixture of competing phases holds more trivalent Eu than the crystal does. r²SCAN binds that ion too weakly, and so puts the crystal too low against that mixture.", "The magnetic order is undecided, since the lowest states are too close to rank with confidence. One of them has opposed spins and no net moment, and the values are for another. The pairs that O or F bridges at over 140° are Eu–O–Eu at 5.26 Å (174°) and 5.39 Å (169°); and Eu–F–Eu at 5.39 Å (151°).", "This is the lowest state found from 18 collinear starts. The list's distances and energies, per Eu, are from rougher runs with fewer k-points, on the structure relaxed from parallel spins. With the full k-points, and relaxed only where that promised a gain, the best other state lies 0.1 meV per Eu higher. The list leaves out further states, from +3.3 up.", "It isn't a half-metal: the minority spin has a gap of 3.67 eV, but the Fermi level lies 0.23 eV above it. r²SCAN puts europium's filled 4f states too high, which often closes a gap, and then makes its magnetic order and spin polarisation unreliable. In that functional the crystal's electrons nearly fill whole bands, so the real one may well be a semiconductor."]}}